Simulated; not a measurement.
{"formula": "Ba2GaTiSe5", "space_group": "Cmc2_1", "property": "a calculation that gave no result", "of": {"calculation": "magnetocrystalline anisotropy", "settings": {"functional": "r2SCAN", "self-consistent": false}}, "method": {"name": "magnetocrystalline anisotropy, for the crystal as relaxed in r²SCAN+rVV10", "program": "dft"}, "notes": ["The remaining notes are on the crystal's structure and ground state.", "Without a U, the gap in r²SCAN+rVV10 of a compound with moments on an open d shell can be several times too narrow.", "r²SCAN+rVV10 can choose the wrong magnetic order, or give one to a crystal that really has none."], "caution": "The crystal's structure or ground state is in some doubt; see the notes after the results.", "structure": {"cell": {"a": 4.115, "b": 18.418, "c": 12.987}, "sites": [["Ba", "4a", 0, 0.1229, 0], ["Ba", "4a", 0, 0.1341, 0.3788], ["Ga", "4a", 0, 0.4381, 0.2563], ["Ti", "4a", 0, 0.2104, 0.6682], ["Se", "4a", 0, 0.054, 0.6502], ["Se", "4a", 0, 0.2957, 0.0424], ["Se", "4a", 0, 0.3104, 0.3091], ["Se", "4a", 0, 0.3442, 0.6861], ["Se", "4a", 0, 0.5012, 0.4137]], "relaxed_in": "r²SCAN+rVV10", "starting_structure": "a calculated one from the Alexandria database"}, "ground_state": {"method": "r²SCAN+rVV10", "program": "dft", "energy_above_hull_meV_per_atom": 27, "magnetic_order": "antiferromagnetic", "kind_of_order_is_decided_in_this_method": false}, "notes_on_the_results": {"notes": ["The anisotropy is not settled, since the spins' response to spin–orbit coupling could not be solved in second variation. Self-consistent runs, which don't need that response, weren't made.", "The remaining notes are on the crystal's structure and ground state.", "The magnetic order is undecided, since the lowest states are too close to rank with confidence."]}, "run_times": {"this_calculation": ["r²SCAN single point with force-theorem magnetic anisotropy, stopped by an error (18 atoms, 60 k-points, spin-polarised): 4.0 min on 16 vCPUs (AMD EPYC).", "r²SCAN single point (18 atoms, 60 k-points, spin-polarised): 2.1 min on 16 vCPUs (Intel Xeon).", "pymatgen, Ewald sums of magnetic dipoles: 1 s on 4 vCPUs (AMD EPYC).", "Together these used 98 vCPU-minutes."]}}